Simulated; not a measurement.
{"formula": "NpF4", "space_group": "C2/c", "property": "magnetic ground state among collinear orders", "method": {"name": "r²SCAN+U (U = 1 eV on Np)", "program": "dft", "known_error": "Our tests don't give its error for the magnetic order of a compound of Np or Pu, and it can choose the wrong order, or give one to a crystal that really has none."}, "notes": ["The moments are spins alone, and a site's is that within a sphere whose radius is about 0.4 of its atom's shortest bond.", "A label such as Np1 counts that element's sites, in the structure's order.", "The values with spin–orbit coupling rest on a further run, with no atom moved and the spins started along c. All the others leave it out.", "The moments on neptunium are the spins alone, without the orbital moment, which opposes the spin and is usually as large or larger. The real moments on neptunium, and their order, may be quite different, or they may vanish.", "With spin–orbit coupling a gap in r²SCAN+U is usually too narrow, so it needn't be nearer the real one than the gap without."], "caution": "Some of these results are doubtful; see the notes after them.", "values": {"magnetic_order": "antiferromagnetic", "kind_of_order_is_decided_in_this_method": false, "net_moment_μB_per_formula_unit": 0.0, "site_moments_μB": {"Np1": [2.62, -2.62], "Np2": [2.61, -2.61]}, "with_spin_orbit": {"sizes_of_spin_moments_μB": {"Np": 2.48}}, "without_it_on_the_same_k_points": {"sizes_of_spin_moments_μB": {"Np": 2.61}}, "list_of_orders": [{"order": "the ground state's order (spins opposed in all of the Np2–Np2 pairs at 4.45 Å, all of the Np1–Np2 pairs at 4.45 Å, half at 4.49 Å, all of the Np2–Np2 pairs at 4.49 Å and none of the Np1–Np2 pairs at 4.53 Å)", "energy_meV_per_magnetic_atom": -1.6}, {"order": "spins opposed in all of the Np2–Np2 pairs at 4.45 Å, all of the Np1–Np2 pairs at 4.45 Å, none at 4.49 Å, none of the Np2–Np2 pairs at 4.49 Å and all of the Np1–Np2 pairs at 4.53 Å", "energy_meV_per_magnetic_atom": -1.3}, {"order": "spins opposed in all of the Np2–Np2 pairs at 4.45 Å, half of the Np1–Np2 pairs at 4.45 Å, half at 4.49 Å, all of the Np2–Np2 pairs at 4.49 Å and half of the Np1–Np2 pairs at 4.53 Å", "energy_meV_per_magnetic_atom": -1.1}, {"order": "parallel spins", "energy_meV_per_magnetic_atom": 0}]}, "structure": {"cell": {"a": 12.696, "b": 10.828, "c": 8.333, "beta": 126.67}, "sites": [["Np", "4e", 0, 0.2151, 0.25], ["Np", "8f", 0.2059, 0.4277, 0.8314], ["F", "4c", 0.25, 0.25, 0], ["F", "4e", 0, 0.6016, 0.25], ["F", "8f", 0.1067, 0.2943, 0.5722], ["F", "8f", 0.1202, 0.0557, 0.4544], ["F", "8f", 0.1214, 0.3781, 0.2891], ["F", "8f", 0.1223, 0.1512, 0.1488], ["F", "8f", 0.2104, 0.4693, 0.1057]], "relaxed_in": "r²SCAN+U (U = 1 eV on Np)", "starting_structure": "a calculated one from the Materials Project"}, "ground_state": {"method": "r²SCAN+U", "program": "dft", "energy_above_hull_meV_per_atom": 0}, "notes_on_the_results": {"notes": ["By their coarse meshes of k-points, the list's energies can be several meV off.", "The magnetic order is undecided, since the lowest states are too close to rank with confidence. One of them has a net moment of 1.0 μB per formula unit, and the values are for another. Spins are opposed in all of the Np2–Np2 pairs at 4.45 Å and in all of the Np1–Np2 pairs at 4.45 Å. The spins form alternating (110) layers, 1.1 to 3.2 Å apart. The pairs that F bridges at over 140° are Np–F–Np at 4.45 Å (159 to 161°), all opposed; Np–F–Np at 4.49 Å (162 to 180°), 3/5 opposed; and Np–F–Np at 4.53 Å (161°) and 4.55 Å (164°), all parallel.", "This is the lowest state found from 20 collinear starts. The list's distances and energies, per Np, are from rougher runs with fewer k-points, on the structure relaxed from parallel spins. With the full k-points, and relaxed only where that promised a gain, this state lies 1.6 meV per Np below parallel spins. Relaxing this order promised next to no gain, so its structure is the one to which the parallel start relaxed. In the rougher runs, an opposed order at −1.1 meV per Np has a gap in r²SCAN+U that is 0.31 eV wider than parallel spins'. The list leaves out further states, from −1.1 up.", "The electrons with a U may settle in several states, and this is the lowest that a search found in this cell."]}}